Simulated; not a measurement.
{"formula": "CaMgPt", "space_group": "P-62m", "property": "orbital make-up of the electronic states", "method": {"name": "r²SCAN, with Löwdin's projections of the states", "program": "our DFT code", "known_error": "In our tests on 61 crystals, our DFT code and VASP agreed within 0.05 eV on a centre and 1 point on a share nine times in ten, but another choice of orbitals often changes a share by 10 to 60% of itself, and typically moves a centre by 0.1 eV, or by 0.3 for an early metal's d and 0.7 for a metal's p."}, "notes": ["Our DFT code projects the states on free atoms' orbitals, made orthogonal by Löwdin's method, and our own script averages over energy, so counts and shares are approximate.", "A shell's centre is the mean energy of the middle 80% of its filled states, over all its element's atoms, and its marks are the means around their 10% and 90% points. Its count includes its share of the bonds, so a formally empty shell has one too.", "Energies are from the Fermi level, and states are counted down to −12 eV. A shell may have gaps between its marks, so its centre is a mean and needn't be a level. Weight in a distant band can pull a mark far out, and the centre too.", "Densities of states are of both spins, and are converged to about 5%, except beside narrow peaks and in dips. Those at the Fermi level are averaged over about 0.1 eV, so beside a steep edge they take in its tail.", "The empty d shell of Ca is projected on for the shares, and not for the counts.", "The d shell of Ca is wide enough to take in part of the neighbours' states, so its weight at the Fermi level can be too high.", "These states are calculated without spin–orbit coupling, which would split Pt 5d."], "caution": "Some of these results are doubtful; see the notes after them.", "structure": {"cell": {"a": 7.269, "c": 4.241}, "sites": [["Ca", "3f", 0.414, 0, 0], ["Mg", "3g", 0.7558, 0, 0.5], ["Pt", "1a", 0, 0, 0], ["Pt", "2d", "1/3", "2/3", 0.5]], "relaxed_in": "r²SCAN", "starting_structure": "a calculated one from the Open Quantum Materials Database"}, "values": {"filled_shells": {"Pt 5d": {"electrons_per_atom": 9.6, "centre_eV": -3.1, "lower_mark_eV": -3.7, "upper_mark_eV": -2.6}}, "states_at_the_fermi_level_per_eV_per_atom": 0.33, "mean_states_per_eV_per_atom_in_ranges_from_the_fermi_level": {"−1.5 to 0 eV": 0.32, "−0.3 to 0 eV": 0.29, "0 to 0.3 eV": 0.34, "0 to 1.5 eV": 0.54}, "shares_at_the_fermi_level_percent": {"Ca 3d": 25, "Pt 5d": 11, "the rest": 64}, "states_at_the_fermi_level_per_eV_per_atom_of_its_element": {"Ca 3d": 0.25, "Pt 5d": 0.11}}, "ground_state": {"method": "r²SCAN", "program": "our DFT code", "energy_above_hull_meV_per_atom": 10, "magnetic_order": "none"}, "notes_on_the_results": {"notes": ["Within 1.5 eV of the Fermi level the density of states, per eV and atom and averaged over about 0.1 eV, is highest (0.70) at +1.20 eV. Within 1.5 eV of the Fermi level it is lowest (0.22) at −0.30 eV.", "The rest of the states lies in shells that aren't named, such as most elements' outer s, or in no orbital, as between the atoms. At the Fermi level it is so large that the named shells are a poor description. Most metals' empty p shells aren't projected on, so their neighbours' counts and shares take in part of that weight.", "The remaining notes are on the crystal's structure and ground state.", "The crystal lies 10 meV per atom above another structure of this formula, one built by analogy with a form of CaMgPd, in space group Pnma."]}, "run_times": {"this_property": ["Our DFT code, r²SCAN single point with density of states, 2 runs (9 atoms, 324 k-points, 1,936-point k-mesh for the density of states): 22 s each on 16 vCPUs (AMD EPYC).", "Of these, the runs added for the analysis of the shells (methods run: r²SCAN) used 5.9 vCPU-minutes.", "Of these, the runs added for the analysis of the Fermi level (methods run: r²SCAN) used 5.9 vCPU-minutes.", "A calculation may also rest on runs that weren't added for it."]}}